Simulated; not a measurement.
{"formula": "SrPt2Au10", "space_group": "Fmmm", "property": "Mössbauer parameters", "of": {"nucleus": "197Au"}, "method": {"name": "r²SCAN", "program": "dft", "known_error": "Those of linear gold(I) were 11 to 38% too small, and those of square-planar gold(III) up to 1.9 mm/s off, most of all where the measured one is near zero."}, "notes": ["Spin–orbit coupling is left out, which can move the gradients at and beside Pt and Au. In our tests it moved some heavy elements' by next to nothing, and Bi's in Bi₂Se₃ by over half.", "Where the asymmetry is near 1, the signs and Vzz's axis say little."], "values": {"sites": {"Au1": {"isomer_shift_mm_per_s": null, "quadrupole_splitting_mm_per_s": -2.22, "Vzz_1e21_V_per_m2": -18.4, "asymmetry": 0.94, "Vzz_axis": "at 39° to its shortest bond (to Au)"}, "Au2": {"isomer_shift_mm_per_s": null, "quadrupole_splitting_mm_per_s": -2.63, "Vzz_1e21_V_per_m2": -24.6, "asymmetry": 0.16, "Vzz_axis": "at 32° to its shortest bond (to Pt)"}, "Au3": {"isomer_shift_mm_per_s": null, "quadrupole_splitting_mm_per_s": -1.77, "Vzz_1e21_V_per_m2": -15.0, "asymmetry": 0.85, "Vzz_axis": "at 34° to its shortest bond (to Pt)"}}}, "structure": {"cell": {"a": 5.704, "b": 13.058, "c": 13.253}, "sites": [["Sr", "4a", 0, 0, 0], ["Pt", "8d", 0.25, 0, 0.25], ["Au", "8e", 0.25, 0.25, 0], ["Au", "16m", 0, 0.1089, 0.3896], ["Au", "16m", 0, 0.1697, 0.174]], "relaxed_in": "r²SCAN", "starting_structure": "a calculated one from the Alexandria database"}, "ground_state": {"method": "r²SCAN", "program": "dft", "energy_above_hull_meV_per_atom": 22, "magnetic_order": "none"}, "notes_on_the_results": {"notes": ["The parameters are for atoms at rest. Velocities are for the γ ray of 77.3 keV. The splitting has the sign of eQVzz, for the ground level's tabulated quadrupole moment Q of +547 mb (Stone, IAEA, INDC(NDS)-0833, 2021). A site's number counts its element's sites in the structure's order.", "At Au1 the isomer shift comes out as +0.45 mm/s.", "At Au2 the isomer shift comes out as +0.81 mm/s.", "At Au3 the isomer shift comes out as +0.27 mm/s.", "By Löwdin's projections in the DFT code, Au1's d orbitals hold 9.72 electrons, and dxy + dx²−y² − (dxz + dyz)/2 − dz² is +0.03, with z along the axis of Vzz; Au2's d orbitals hold 9.73 electrons, and dxy + dx²−y² − (dxz + dyz)/2 − dz² is +0.05, with z along the axis of Vzz; Au3's d orbitals hold 9.78 electrons, and dxy + dx²−y² − (dxz + dyz)/2 − dz² is +0.04, with z along the axis of Vzz. These counts move charge from anions to cations, so they compare only between sites with like neighbours, and to about 0.03 electron. A positive imbalance makes Vzz more positive, but uneven p orbitals, which aren't counted, often outweigh it.", "The isomer shift is against a source in Pt, from the density at the nucleus by a straight line that is fitted to the measured shifts of 12 sites. It misses those by nearly a fifth of their range, so the shift isn't given as a value."]}, "run_times": {"this_property": ["r²SCAN single point with electric field gradients (13 atoms, 768 k-points): 2.5 min on 4 vCPUs (Intel Xeon).", "r²SCAN single point with electric field gradients on a coarser k-mesh as a check (13 atoms, 360 k-points): 80 s on 4 vCPUs (Intel Xeon).", "r²SCAN single point (13 atoms, 360 k-points): 20 s on 16 vCPUs (Intel Xeon).", "Together these used 20 vCPU-minutes."]}}